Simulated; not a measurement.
{"formula": "Zr2VAuN", "space_group": "P4/mmm", "property": "magnetic moments under pressure", "method": {"name": "r²SCAN, from cells of slightly less and more volume with the shape and atoms relaxed, at 0 K", "program": "dft", "known_error": "In our tests of r²SCAN on three strongly magnetic metals, the net moment's fall with pressure was within 12% of the measured one in two of them, but three times too small in YFe₂, and in 29 crystals whose d ln m/d ln V was 1 or more, another meta-GGA found no magnetic order in half, and typically differed by a factor of two in the rest."}, "notes": ["The values leave out spin–orbit coupling.", "The remaining notes are on the crystal's structure and ground state.", "r²SCAN can give a metal moments that are too large, or that the real one lacks, and can choose the wrong order."], "values": {"log_moment_slope_with_log_volume": 1.06, "hydrostatic_bulk_modulus_GPa": 174}, "structure": {"cell": {"a": 4.453, "c": 4.04}, "sites": [["Zr", "2e", 0, 0.5, 0.5], ["V", "1a", 0, 0, 0], ["Au", "1c", 0.5, 0.5, 0], ["N", "1b", 0, 0, 0.5]], "relaxed_in": "r²SCAN", "starting_structure": "a calculated one from the Alexandria database"}, "ground_state": {"method": "r²SCAN", "program": "dft", "energy_above_hull_meV_per_atom": 17, "magnetic_order": "antiferromagnetic"}, "notes_on_the_results": {"notes": ["With 2% less and more volume (steps of 0.02 in ln V), and the shape and atoms relaxed, in the same magnetic order, the pressure changes by +3.63 and −3.32 GPa, which is a bulk modulus of 174 GPa. Each 1% of volume changes a by 0.32% and c by 0.37%.", "The integral of the spin density's size, which is 0.49 μB per atom, changes by −2.16% when squeezed and by +2.10% when stretched, so d ln m/d ln V is 1.06."]}, "run_times": {"this_property": ["r²SCAN relaxation in a fixed cell, 5 runs (10 atoms, 512 k-points, spin-polarised, 1 step): 13 to 23 s each on 16 vCPUs (Intel Xeon), summing to 94 s."]}}